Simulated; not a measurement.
{"formula": "MgSnP2", "space_group": "I-42d", "property": "point defect", "of": {"defect": "interstitial H"}, "method": {"name": "r²SCAN supercell at one k-point, searched from several starting structures in PBEsol, corrected for its size, and set against HSE06's band edges", "program": "VASP 6.6.1, with our DFT code for the band edges and the permittivity, and pydefect 0.10.1 for the correction", "known_error": "Hydrogen's levels were 0.07 eV from measured ones on average in eight semiconductors; formation energies were 0.5 eV off for Schottky and Frenkel pairs, nearly all in halides, and a like calculation of neutral oxygen vacancies was 0.8 eV off."}, "notes": ["Charges from +1 to −3 were calculated, in a supercell of 48 atoms whose images lie 11.0 Å apart. There, at one mean-value k-point, away from Γ, VASP relaxed 18 defect structures with PBEsol, and then, with r²SCAN, the best at each charge that the defect held. A relaxation stops, often at its first step in the second functional, once it is predicted to gain under 4 meV more in the first or 8 meV in the second, and that gain is counted. One that runs out of steps may have up to 50 meV left. The size correction (after Kumagai and Oba) uses a static permittivity of 10.4 to 11.1 by axis.", "H₂ is taken as no richer than at 1000 K and 1 bar, and all else is at 0 K.", "The remaining notes are on the crystal's structure and ground state.", "The gap in r²SCAN is typically 20 to 30% too narrow, by our tests."], "caution": "Some of these results are doubtful; see the notes after them.", "structure": {"cell": {"a": 5.901, "c": 11.496}, "sites": [["Mg", "4a", 0, 0, 0], ["Sn", "4b", 0, 0, 0.5], ["P", "8d", 0.2537, 0.25, 0.125]], "relaxed_in": "r²SCAN", "starting_structure": "a calculated one from the Materials Project"}, "values": {"host_band_gap_eV": 2.09, "stable_charges": [1, -1], "transition_levels": [{"charges": "+1/-1", "above_valence_band_eV": 1.49, "below_conduction_band_eV": 0.6}], "formation_energy_with_fermi_level_at_valence_band_top_eV": {"+1": 0.36, "0": 2.14, "-1": 3.34, "-2": 6.17}, "formation_energy_with_fermi_level_in_mid_gap_eV": 1.41, "growth_for_these_energies": {"favours_the_defect": "most", "chemical_potentials_from_elements_at_0_K_eV": {"H": -0.71}, "in_equilibrium_with": ["H₂ gas at 1000 K and 1 bar"]}, "capture_of_a_carrier": {"charge_before": -1, "captures": "hole", "zero_phonon_line_eV": 1.2, "relaxation_energy_eV": 0.9, "mean_phonon_energy_meV": null, "huang_rhys_factor": null, "classical_barrier_to_nonradiative_capture_eV": null, "emission_peak_if_radiative_eV": null, "emission_width_at_300_K_eV": null}}, "ground_state": {"method": "r²SCAN", "program": "our DFT code", "energy_above_hull_meV_per_atom": 0, "magnetic_order": "none"}, "notes_on_the_results": {"notes": ["Aligned by the mean electrostatic potential, HSE06's valence-band top lies 0.27 eV below r²SCAN's, and its conduction-band bottom 0.06 eV above r²SCAN's, whose gap is 1.76 eV with the supercell's settings. These values leave out spin–orbit coupling, which hardly changes the ground state's gap. Unless it is said below, a deep level stays put while those edges move, so its depth changes by that edge's shift.", "The level (+1/−1) takes more than one electron at once (negative U), and there the charge 0 lies 0.29 eV higher.", "At a charge of +1, it has 1 P at 1.43 Å. At a charge of −1, it has 1 Sn at 1.98 Å and 2 Mg at 2.25 to 2.29 Å.", "At a charge of −1 the defect can capture a hole from the valence-band top, which frees 1.20 eV. The atoms then rearrange, by 6.6 amu^½ Å in mass-weighted distance, and give 0.90 eV to phonons, so the emission peaks at 0.30 eV. Of that relaxation, 0.04 eV is the correction for the cell's size, mostly for the ions' polarisation beyond it. The motion and its forces are only those within the cell. An atom moves by 1.5 Å or more, so that distance is too long if a like site lies nearer. By the forces that set off that motion, the phonons' mean energy is 8 meV, and so the Huang–Rhys factor is 112. That makes the band 0.20 eV wide at half its height in the cold, and 0.51 eV at 300 K. The two states' parabolas cross 0.02 eV up, which is the classical barrier to capture without light. Any error in HSE06's gap passes into these energies. This capture is at the level (0/−1), 1.20 eV above the valence-band top and 0.90 eV below the conduction-band bottom. That isn't among the levels above, since the state at a charge of 0 misses being stable by 0.29 eV where it comes nearest. In that state, with one unpaired electron and 42% of the atoms' spin on one Sn, it has 1 P at 1.44 Å. One pair of parabolas doesn't describe so long a move, so the phonons' energy, the Huang–Rhys factor and the barrier can't be trusted. By these energies so much of what the capture frees goes to phonons that it would hardly give light, so its peak and width are only for information. In our tests in GaN, this method's emission peaks were 0.15 to 0.9 eV too low.", "With the Fermi level at the valence-band top, the formation energy is 8.80 eV at a charge of −3. By these runs that charge is never stable, and in a larger cell the defect may not keep it.", "At a charge of −2, where it isn't stable, the last carriers may be the band's own, which only so small a cell holds near the defect. Only its likeliest places were calculated, so a lower one may have been missed. Only the nearest neighbours are listed, so longer bonds may be left out."]}, "run_times": {"this_property": ["Our DFT code, r²SCAN single point (8 atoms, 75 k-points): 9 s on 4 vCPUs (Intel Xeon Platinum 8488C).", "Our DFT code, HSE06 single point with band energies (8 atoms, 75 k-points, bands at 3 k-points): 26 s on 16 vCPUs (AMD EPYC).", "Our DFT code, r²SCAN single point with band energies (8 atoms, 5×5×5 k-mesh, bands at 4 k-points): 4 s on 4 vCPUs (AMD EPYC 9R45).", "Our DFT code, r²SCAN DFPT Γ-point phonons, permittivity and Born charges with their ground state (8 atoms, 75 k-points, 7×7×7 k-mesh for the density and further k-points of its own for the field's response): 73 s on 4 vCPUs (Intel Xeon 6975P-C).", "pydefect, finite-size charge corrections, 29 runs: 2 to 4 s each on 4 vCPUs, summing to 66 s.", "Its runs, timed or not, include those on the perfect crystal, and any on an element, but not those behind its hull of competing phases."]}}